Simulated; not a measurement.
{"formula": "Y2Rh5Al2Sn", "space_group": "P4/mbm", "property": "electric field gradients and quadrupole couplings", "method": {"name": "r²SCAN", "program": "dft", "known_error": "In our tests on 74 crystals, 83 quadrupole couplings of various elements lay typically 10% from the measured ones, and within 25% four times in five, though small ones can be far off."}, "notes": ["The gradients are for atoms at rest. Vzz is the tensor's principal value of largest size. A coupling is the size of eQVzz/h, for the isotope's tabulated quadrupole moment Q (Stone, IAEA, INDC(NDS)-0833, 2021). A site's number counts its element's sites in the structure's order.", "Spin–orbit coupling is left out, which can move the gradients at and beside Sn. In our tests it moved some heavy elements' by next to nothing, and Bi's in Bi₂Se₃ by over half."], "caution": "Some of these results are doubtful; see the notes after them.", "values": {"sites": {"Y": {"Vzz_1e21_V_per_m2": -5.99, "asymmetry": 0.42}, "Rh1": {"Vzz_1e21_V_per_m2": -5.56, "asymmetry": 0.76}, "Rh2": {"Vzz_1e21_V_per_m2": 3.63, "asymmetry": 0.73}, "Al": {"Vzz_1e21_V_per_m2": -1.53, "asymmetry": 0.06, "Vzz_axis": "along c", "isotope": "27Al", "quadrupole_coupling_size_MHz": 5.43, "highest_NQR_line_MHz": 1.63}, "Sn": {"Vzz_1e21_V_per_m2": 7.35, "asymmetry": 0.0}}}, "structure": {"cell": {"a": 9.859, "c": 3.497}, "sites": [["Y", "4g", 0.1758, 0.6758, 0], ["Rh", "2c", 0, 0.5, 0.5], ["Rh", "8j", 0.0684, 0.2094, 0.5], ["Al", "4g", 0.3785, 0.8785, 0], ["Sn", "2a", 0, 0, 0]], "relaxed_in": "r²SCAN", "starting_structure": "a calculated one from the Alexandria database"}, "ground_state": {"method": "r²SCAN", "program": "dft", "energy_above_hull_meV_per_atom": 65, "magnetic_order": "none"}, "notes_on_the_results": {"notes": ["By Löwdin's projections, Al's p orbital along the axis of Vzz holds 0.77 electrons, and the two across it 0.76 each on average. These counts move charge from anions to cations, so they compare only between sites with like neighbours, and to about 0.03 electron. In our tests an imbalance of under 0.2 electron followed the gradient poorly.", "At Y, Rh1, Rh2 and Sn, a coarser mesh of k-points may change the gradient by up to a quarter, or by 0.04 × 10²¹ V/m² where it is small."]}, "run_times": {"this_property": ["r²SCAN single point with electric field gradients, 2 runs (20 atoms): 17 s (252 k-points) and 30 s (550 k-points) on 16 vCPUs (Intel Xeon).", "r²SCAN single point (20 atoms, 252 k-points): 31 s on 16 vCPUs (Intel Xeon).", "Together these used 21 vCPU-minutes."]}}